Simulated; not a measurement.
{"formula": "Sc3Pd2Zn3", "space_group": "P-62m", "property": "orbital make-up of the electronic states", "method": {"name": "r²SCAN, with Löwdin's projections of the states", "program": "our DFT code", "known_error": "In our tests on 61 crystals, our DFT code and VASP agreed within 0.05 eV on a centre and 1 point on a share nine times in ten, but another choice of orbitals often changes a share by 10 to 60% of itself, and typically moves a centre by 0.1 eV, or by 0.3 for an early metal's d and 0.7 for a metal's p."}, "notes": ["Our DFT code projects the states on free atoms' orbitals, made orthogonal by Löwdin's method, and our own script averages over energy, so counts and shares are approximate.", "A shell's centre is the mean energy of the middle 80% of its filled states, over all its element's atoms, and its marks are the means around their 10% and 90% points. Its count includes its share of the bonds, so a formally empty shell has one too.", "In our tests against measurement (in arXiv:1505.05245 and arXiv:2007.11150), r²SCAN put the d states of Zn and Cd 1.6 to 3.2 eV too high.", "Energies are from the Fermi level, and states are counted down to −12 eV, or −17 for Sc 3d and Zn 3d. A shell may have gaps between its marks, so its centre is a mean and needn't be a level. Weight in a distant band can pull a mark far out, and the centre too.", "Densities of states are of both spins, and are converged to about 5%, except beside narrow peaks and in dips. Those at the Fermi level are averaged over about 0.1 eV, so beside a steep edge they take in its tail.", "The rest of the states lies in shells that aren't named, such as most elements' outer s, or in no orbital, as between the atoms. Most metals' empty p shells aren't projected on, so their neighbours' counts and shares take in part of that weight.", "The d shell of Sc is wide enough to take in part of the neighbours' states, so its weight in the filled states and at the Fermi level can be too high."], "structure": {"cell": {"a": 6.945, "c": 3.443}, "sites": [["Sc", "3f", 0.4065, 0, 0], ["Pd", "2d", "1/3", "2/3", 0.5], ["Zn", "3g", 0.7738, 0, 0.5]], "relaxed_in": "r²SCAN", "starting_structure": "a calculated one from the Alexandria database"}, "values": {"filled_shells": {"Sc 3d": {"electrons_per_atom": 2.0, "centre_eV": -2.07, "lower_mark_eV": -4.9, "upper_mark_eV": -0.2}, "Pd 4d": {"electrons_per_atom": 9.3, "centre_eV": -3.92, "lower_mark_eV": -4.8, "upper_mark_eV": -2.9}, "Zn 3d": {"electrons_per_atom": 10.0, "centre_eV": -7.28, "lower_mark_eV": -7.5, "upper_mark_eV": -7.1}}, "states_at_the_fermi_level_per_eV_per_atom": 0.63, "mean_states_per_eV_per_atom_in_ranges_from_the_fermi_level": {"−1.5 to 0 eV": 0.48, "−0.3 to 0 eV": 0.52, "0 to 0.3 eV": 0.65, "0 to 1.5 eV": 0.71}, "shares_at_the_fermi_level_percent": {"Sc 3d": 59, "Pd 4d": 4, "the rest": 36}, "states_at_the_fermi_level_per_eV_per_atom_of_its_element": {"Sc 3d": 0.99, "Pd 4d": 0.1, "Zn 3d": 0.008}}, "ground_state": {"method": "r²SCAN", "program": "our DFT code", "energy_above_hull_meV_per_atom": 64, "magnetic_order": "none"}, "notes_on_the_results": {"notes": ["Within 1.5 eV of the Fermi level the density of states, per eV and atom and averaged over about 0.1 eV, is highest (0.87) at +1.15 eV. Within 1.5 eV of the Fermi level it is lowest (0.34) at the lower end of that range."]}, "run_times": {"this_property": ["Our DFT code, r²SCAN single point with density of states (8 atoms, 360 k-points, 2,299-point k-mesh for the density of states): 47 s on 4 vCPUs (AMD EPYC)."]}}